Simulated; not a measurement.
{"formula": "Ge3(PO4)F3", "space_group": "P1", "property": "surface energy and band edges", "of": {"face": "(0 1 0)", "terminations": ["GeF0.5 (out of GeF), with O at 0.60 Å beneath it as cut", "0.5 F (out of GeF), with F at 1.37 Å beneath it as cut"]}, "method": {"name": "r²SCAN on a slab", "program": "dft"}, "notes": ["The cut shares one plane's atoms unevenly between the two sides, and a face that ends in a whole plane can have very different values.", "The cut breaks 3.2 Ge–F (1.92 to 2.06 Å) bonds per nm², for the two new faces together.", "The slab's two sides differ, so its energy and stress are their means, and any pair of numbers is in the order of the terminations.", "The slab is bare and stoichiometric. A learned potential (PET-OMat) chose its cut.", "The remaining notes are on the crystal's structure and ground state.", "The gap in r²SCAN is typically 20 to 30% too narrow, by our tests."], "caution": "Some of these results are doubtful; see the notes after them.", "values": {"mean_surface_energy_J_per_m2": null, "ionisation_energy_eV": null, "electron_affinity_eV": null}, "structure": {"cell": {"a": 4.625, "b": 6.728, "c": 6.973, "alpha": 113.21, "beta": 104.53, "gamma": 102.87}, "sites": [["Ge", "1a", 0, 0, 0], ["Ge", "1a", 0.0281, 0.4015, 0.6592], ["Ge", "1a", 0.7539, 0.6857, 0.3051], ["P", "1a", 0.4536, -0.0039, 0.6116], ["O", "1a", 0.0987, 0.9638, 0.5747], ["O", "1a", 0.4508, 0.788, 0.4095], ["O", "1a", 0.6089, 0.9953, 0.8337], ["O", "1a", 0.6142, 0.2257, 0.62], ["F", "1a", 0.2047, 0.4433, 0.9397], ["F", "1a", 0.76, 0.8808, 0.1537], ["F", "1a", 0.8916, 0.6817, 0.7885]], "relaxed_in": "r²SCAN", "starting_structure": "a calculated one from the Alexandria database", "slab": {"atoms": 66, "thickness_A": 17.3, "surface_cell": {"a": 6.97, "b": 9.25, "gamma": 104.5}}}, "ground_state": {"method": "r²SCAN", "program": "dft", "energy_above_hull_meV_per_atom": 16, "magnetic_order": "none"}, "notes_on_the_results": {"notes": ["As cut, the slab has an electric field inside, from a polar cut or from charge that passes between its sides, and it wasn't relaxed. Another termination of this face needn't have one. Such a field tilts a slab's levels, and makes its energy depend on its thickness. So its figures are unreliable, and none is given as a value."], "on_the_method": {"known_error": "None applies, since it gives no value."}}, "run_times": {"this_property": ["The learned potential PET-OMat, first guess at the structure, which DFT may not use (11 atoms): 14 s on 4 vCPUs (AMD EPYC).", "The learned potential PET-OMat, screening and relaxations of candidate slabs, 5 runs (at most 128 atoms): from 2.8 min (1 face) to 10 min (13 faces) on 16 vCPUs (AMD EPYC), summing to 22 min.", "r²SCAN single point, 20 runs: from 8 s (22 atoms, 45 k-points) to 5.1 min (66 atoms, 60 k-points, cell with vacuum) on 16 vCPUs, summing to 20 min.", "r²SCAN single point, 5 runs (11 atoms): from 12 s (75 k-points) to 27 s (72 k-points) on 4 vCPUs, summing to 87 s.", "r²SCAN relaxation in a fixed cell, 2 runs (9 k-points, cell with vacuum, 9 steps): 38 s (44 atoms) and 73 s (66 atoms) on 16 vCPUs (AMD EPYC).", "r²SCAN single point with band energies (66 atoms, 9 k-points, bands at 20 k-points, cell with vacuum): 66 s on 16 vCPUs (AMD EPYC).", "r²SCAN single point with band energies, 2 runs (11 atoms, bands at 1 k-point): 10 s (36 k-points) and 10 s (45 k-points) on 4 vCPUs (AMD EPYC).", "HSE06 single point with band energies (11 atoms, 36 k-points, bands at 7 k-points): 13 s on 16 vCPUs (AMD EPYC).", "HSE06 single point (44 atoms, 4 k-points, cell with vacuum): 53 s on 16 vCPUs (Intel Xeon).", "Together these used 12 vCPU-hours.", "These runs were for 7 cuts of its faces together."]}}